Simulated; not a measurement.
{"formula": "Sr4TiMo3O12", "space_group": "P2/m", "property": "refractive index and optical absorption", "method": {"name": "r²SCAN+U by independent particles, moved to HSE06's gap, without excitons, local fields, phonons or spin–orbit coupling", "program": "dft", "known_error": "We have no test on magnets, and in our tests on 54 other crystals with direct gaps over 1.2 eV, it missed the refractive index measured below the gap by 3% on average."}, "notes": ["In a magnet one shift for all transitions is crude, and those within an ion's own shell, which colour many such crystals, are missing.", "The onsets share the error of HSE06's gap. In our one test on a magnet of a 4d or 5d metal HSE06's gap was about 2 eV wider than the measured one, and in 44 magnetic insulators of 3d metals it missed by 0.7 eV on average.", "The remaining notes are on the crystal's structure and ground state.", "The gap in r²SCAN+U may be too narrow, but a U on Mo or W can also open a gap in a crystal that is really a metal.", "r²SCAN+U can choose the wrong magnetic order, or give one to a crystal that really has none.", "With a U, an order of the d orbitals can distort a crystal far more than it really does."], "caution": "Some of these results are doubtful; see the notes after them.", "values": {"refractive_index_at_long_wavelengths": 2.69, "electronic_permittivity": 7.25, "refractive_index_at_589_nm": 2.1, "refractive_index_at_589_nm_by_polarisation": {"at 41° from c": 1.23, "at 41° from a": 2.46, "along b": 2.62}, "birefringence_at_long_wavelengths": 0.32, "birefringence_at_589_nm": 1.388, "abbe_number": null, "onset_of_direct_absorption_at_1_per_μm_eV": 1.26, "onset_above_band_gap_eV": 0.19, "onset_of_direct_absorption_at_10_per_μm_eV": 1.42, "direct_absorption_at_589_nm_per_μm": 9.6, "efficiency_of_an_ideal_solar_cell_0.5_μm_thick_by_direct_absorption_percent": 27.0}, "structure": {"cell": {"a": 5.598, "b": 8.019, "c": 5.617, "beta": 90.25}, "sites": [["Sr", "2i", 0, 0.2422, 0], ["Sr", "2l", 0.5, 0.2427, 0.5], ["Ti", "1c", 0, 0, 0.5], ["Mo", "1d", 0.5, 0, 0], ["Mo", "1e", 0.5, 0.5, 0], ["Mo", "1f", 0, 0.5, 0.5], ["O", "2j", 0.5, 0.2492, 0], ["O", "2k", 0, 0.2423, 0.5], ["O", "2m", 0.2191, 0, 0.2196], ["O", "2m", 0.2738, 0, 0.7116], ["O", "2n", 0.2112, 0.5, 0.7894], ["O", "2n", 0.2857, 0.5, 0.2948]], "relaxed_in": "r²SCAN+U (U = 1.4 eV on Ti and 2.7 eV on Mo)", "starting_structure": "a guess, made by putting other elements into another crystal's structure, and relaxing or resizing it with learned potentials"}, "ground_state": {"method": "r²SCAN+U", "program": "dft", "energy_above_hull_meV_per_atom": 1, "magnetic_order": "antiferromagnetic"}, "notes_on_the_results": {"notes": ["Those differ slightly, which adds to the error of any difference between the runs, and can by itself fail a check.", "Every transition is moved up by 0.11 eV, which makes the least direct gap 1.20 eV, as in HSE06. The band gap in HSE06 is 1.07 eV, and without phonons nothing is absorbed between the two. The calculated cell, of 40 atoms, is nearly 4 copies of a smaller one, whose bands it folds together, so the least direct gap here may be an indirect gap of that smaller cell.", "The transition across r²SCAN+U's least direct gap is weak: its Kane energy 2|p|²/m is 0.06 eV, as a mean over polarisations. The first transition at that point whose mean Kane energy is 1 eV or more lies 0.13 eV higher.", "Some polarisation reaches 1 per μm at 1.23 eV, and at 1.46 eV all of them do, a spread of 0.23 eV. The first polarisation lies at 26° from a and the last along b, 90° apart.", "Up to 8 eV, the mean ε₂, smoothed by 0.1 eV, has peaks of 6.9 at 1.5 eV, 6.9 at 2.7 eV and 4.9 at 5.9 eV.", "Light of 589 nm lies above the direct gap, so the index there is the real part of a complex one, which we haven't tested and which can change fast with the wavelength. The mean index rises by 1.0295 from 656 to 486 nm, for an Abbe number of 1.1, which doesn't count, since the crystal absorbs at or near those wavelengths.", "The mean indices, the absorption, its onsets and the efficiency are from n and k averaged over the three principal polarisations, whose permittivities are the eigenvalues of the complex tensor. The electronic permittivity is the mean of those eigenvalues in the static limit, and so needn't be the mean index squared. At 589 nm the three polarisations have indices of 1.23, 2.46 and 2.62, and coefficients 4πk/λ of 24, 2.6 and 2.1 per μm. The onsets that are given for single polarisations are for linear ones, which needn't be these. Where the polarisations differ much, a real film or powder can be far from their mean, depending on its grains' size and orientation. Strong transitions at lower photon energies push at least one polarisation's ε₁ near or below zero there. Local fields and those transitions' lifetimes would move and weaken that resonance, so the values at this wavelength are only rough.", "Sunlight (AM1.5G) offers 44.8 mA/cm² above the band gap of 1.07 eV, of which a film 500 nm thick on a mirror, with no reflection at its front, absorbs 37.7 by direct transitions. With only the radiative loss of a perfect absorber with that gap, a film's efficiency would be 27.0%.", "HSE06 can hold up moments and open a false gap in a compound of a 4d or 5d metal that is really a metal, as many ruthenates and molybdates are.", "The remaining notes are on the crystal's structure and ground state.", "The crystal's structure is within 0.1 Å of space group P4/m.", "The crystal's relaxation began in space group P4/mmm with 20 atoms in the primitive cell, and didn't keep that symmetry."]}, "run_times": {"this_property": ["HSE06 single point with band energies, 2 runs (40 atoms, 3×3×3 k-mesh, bands at 9 k-points, spin-polarised): 80 to 95 s each on 32 vCPUs (AMD EPYC).", "PBEsol+U single point, 2 runs (40 atoms, 8 k-points, spin-polarised): 24 to 25 s each on 4 vCPUs (AMD EPYC).", "PBEsol+U search for the lowest filling of the orbitals (40 atoms, 8 k-points, spin-polarised, light settings): 11 min on 4 vCPUs (AMD EPYC).", "PBEsol+U single point, 3 runs (40 atoms, 8 k-points, spin-polarised): 18 to 25 s each on 4 vCPUs (AMD EPYC), summing to 62 s.", "r²SCAN+U single point with independent-particle optics (40 atoms, 90 k-points, 358 bands, k·p interpolation between the k-points, spin-polarised): 4.3 min on 16 vCPUs (Intel Xeon).", "r²SCAN+U single point with independent-particle optics (40 atoms, 90 k-points, 1 k-point for the optics, 130 empty bands, spin-polarised): 77 s on 16 vCPUs (AMD EPYC).", "Together these used 3.9 vCPU-hours."]}}